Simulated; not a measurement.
{"formula": "Y4Co2Ga5", "space_group": "P2/m", "property": "electric field gradients and quadrupole couplings", "method": {"name": "r²SCAN", "program": "dft", "known_error": "In our tests on 74 crystals, none a known magnet or with a U, 83 quadrupole couplings lay typically 10% from the measured ones, but small ones can be far off, and in four salts with nearly degenerate d orbitals Fe's Mössbauer splittings were mostly 1.6 to 3 times too large."}, "notes": ["The gradients are for atoms at rest. Vzz is the tensor's principal value of largest size. A coupling is the size of eQVzz/h, for the isotope's tabulated quadrupole moment Q (Stone, IAEA, INDC(NDS)-0833, 2021). A site's number counts its element's sites in the structure's order.", "The gradients are those of the magnetic state, whose order, uneven filling of the orbitals or slight distortion can give a site a gradient or an asymmetry that the structure's symmetry forbids. Where it makes a site's atoms differ, the largest is given. An NQR line leaves out the hyperfine field of that order, which would split it.", "The remaining notes are on the crystal's structure and ground state.", "r²SCAN puts the magnetic metals Cr, Fe and Co too low in energy beside many of their compounds, so one that has been made can seem unstable, most of all where that element is among its competing phases.", "r²SCAN can give a metal moments that are too large, or that the real one lacks, and can choose the wrong order."], "caution": "Some of these results are doubtful; see the notes after them.", "structure": {"cell": {"a": 7.011, "b": 3.567, "c": 8.971, "beta": 94.91}, "sites": [["Y", "2m", 0.2477, 0, 0.5602], ["Y", "2m", 0.331, 0, 0.1359], ["Co", "2n", 0.4402, 0.5, 0.3734], ["Ga", "1b", 0, 0.5, 0], ["Ga", "2n", 0.0638, 0.5, 0.3003], ["Ga", "2n", 0.3108, 0.5, 0.8401]], "relaxed_in": "r²SCAN", "starting_structure": "a guess, made by putting other elements into a structure that a learned potential had relaxed, and scaling its cell"}, "values": {"sites": {"Y1": {"Vzz_1e21_V_per_m2": 3.13, "asymmetry": 0.46}, "Y2": {"Vzz_1e21_V_per_m2": 2.58, "asymmetry": 0.27}, "Co": {"Vzz_1e21_V_per_m2": 5.32, "asymmetry": 0.63, "isotope": "59Co", "quadrupole_coupling_size_MHz": 54.0, "highest_NQR_line_MHz": 11.1}, "Ga1": {"Vzz_1e21_V_per_m2": -8.21, "asymmetry": 0.63, "Vzz_axis": "at 49° to its shortest bond (to Ga)", "isotope": "69Ga", "quadrupole_coupling_size_MHz": 33.9, "highest_NQR_line_MHz": 18.0}, "Ga2": {"Vzz_1e21_V_per_m2": -7.45, "asymmetry": 0.45, "Vzz_axis": "at 27° to its shortest bond (to Co)", "isotope": "69Ga", "quadrupole_coupling_size_MHz": 30.8, "highest_NQR_line_MHz": 15.9}, "Ga3": {"Vzz_1e21_V_per_m2": -5.58, "asymmetry": 0.54, "Vzz_axis": "at 28° to its shortest bond (to Co)", "isotope": "69Ga", "quadrupole_coupling_size_MHz": 23.1, "highest_NQR_line_MHz": 12.1}}}, "ground_state": {"method": "r²SCAN", "program": "dft", "energy_above_hull_meV_per_atom": 189, "magnetic_order": "antiferromagnetic", "kind_of_order_is_decided_in_this_method": false}, "notes_on_the_results": {"notes": ["By Löwdin's projections, Ga1's p orbital along the axis of Vzz holds 0.84 electrons, and the two across it 0.65 each on average; Ga2's p orbital along the axis of Vzz holds 0.89 electrons, and the two across it 0.72 each on average; Ga3's p orbital along the axis of Vzz holds 0.86 electrons, and the two across it 0.72 each on average. These counts move charge from anions to cations, so they compare only between sites with like neighbours, and to about 0.03 electron. In our tests an imbalance of under 0.2 electron followed the gradient poorly.", "At Y1, Y2 and Co, a coarser mesh of k-points may change the gradient by up to a quarter, or by 0.04 × 10²¹ V/m² where it is small.", "The remaining notes are on the crystal's structure and ground state.", "Started from a learned potential's guess instead, DFT relaxes the crystal into another form, with space group P2/m and 20.84 Å³ per atom, which is 30 meV per atom lower, and which the energy above the hull doesn't count.", "The magnetic order is undecided, since the lowest states are too close to rank with confidence."]}, "run_times": {"this_property": ["r²SCAN single point with electric field gradients, 2 runs (22 atoms, spin-polarised): 62 s (210 k-points) and 1.8 min (432 k-points) on 16 vCPUs (AMD EPYC).", "r²SCAN single point (22 atoms, 210 k-points, spin-polarised): 88 s on 16 vCPUs (AMD EPYC).", "Together these used 69 vCPU-minutes."]}}